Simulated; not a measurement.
{"formula": "LaVO4", "space_group": "I4_1/amd", "property": "Bader charges", "method": {"name": "r²SCAN, with Bader's analysis of the density", "program": "our DFT code", "known_error": "In our tests on over 100 crystals, our DFT code's and VASP's mean charges of an element differed by 0.01 e in the median, and by about 0.3 e at most, in perchlorates, where our DFT code's match a calculation with all the electrons."}, "notes": ["A Bader charge is not an oxidation state: in a salt it's usually smaller, and in an alloy it also counts how the atoms share the space.", "Our own script averages the atoms' charges, and gives any maximum of the density on a bond between two like atoms of a non-metal or metalloid to those atoms.", "The remaining notes are on the crystal's structure and ground state.", "In our tests on thirteen oxides of pentavalent V, the gap in r²SCAN was from 13% narrower than the measured one to 30% wider, and more often wider."], "structure": {"origin_choice": 2, "cell": {"a": 7.468, "c": 6.542}, "sites": [["La", "4a", 0, 0.75, 0.125], ["V", "4b", 0, 0.25, 0.375], ["O", "16h", 0, 0.0731, 0.2087]], "relaxed_in": "r²SCAN", "starting_structure": "a calculated one from the Materials Project"}, "values": {"mean_charges_e": {"La": 2.26, "V": 2.26, "O": -1.13}, "mean_basin_volumes_Å3": {"La": 17.9, "V": 7.6, "O": 16.4}}, "ground_state": {"method": "r²SCAN", "program": "our DFT code", "energy_above_hull_meV_per_atom": 0, "magnetic_order": "none"}, "run_times": {"this_property": ["Our DFT code, r²SCAN single point with Bader charges (12 atoms, 6×6×6 k-mesh): 13 s on 4 vCPUs (Intel Xeon)."]}}